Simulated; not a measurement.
{"step": "CH3CH(CH3)OH* → CH3CH(CH2)OH* + H*", "covered_by": "C2H5*, 5 in the cell, or 4.9 a nm²", "face": "Ru(0001)", "about": "Part of a network of reactions for the thermal atomic layer deposition of Ru on itself. The slab was cut from the crystal at rev-vdW-DF2's lattice (a = 2.711, c = 4.276 Å), and is 6.4 Å thick, with its lowest 50% of atoms held. In rev-vdW-DF2's tests of this slab with Cl, CO and an adatom, a finer k-mesh than the energies' moved an energy of adsorption by up to 0.01 eV (0.5%), a wider cell (where the site was the same) by 0.01 eV (0.6%), and more held layers by 0.07 eV (3.3%), where the percentages are of those energies' mean size.", "method": "Plane-wave PAW DFT in our DFT code. rev-vdW-DF2 made the structures and vibrations, from starts that learned potentials proposed, and r²SCAN+rVV10, optB88-vdW and RPBE are single points on those structures. optB88-vdW is close kin to rev-vdW-DF2, so their agreement shows little. RPBE has no dispersion, so it binds large fragments too weakly, to the slab and to each other. A star marks what is adsorbed. Energies are electronic, with no zero-point energy unless they say so. PET-MAD ran with D3 dispersion. The slab is Ru64, with its lowest 32 atoms held, in a cell of 1.02 nm² by 25 Å, with a dipole correction. Its k-mesh is 2×2 shifted for structures and 3×3 shifted for energies, which are extrapolated from a Gaussian smearing of 0.2 eV. Each energy had a search for lower electronic states. rev-vdW-DF2's also tested for a magnet, and the other methods have spin only where it found one. In a bond or a structure the slab's atoms are marked (s) and the layer's (l), and z is from the slab's highest atom under the layer alone. Atoms count as bonded within 1.22 times the sum of their covalent radii plus 0.1 Å, and hollows of different stacking aren't told apart. Wavenumbers are with the slab held still, so by the reduced mass the stretch of a bond to one of its atoms is too low, by up to about half where that atom is much the lighter. The layer is held still too, so the stretch of a heavy atom's bond to one of its light atoms can be several times too low. The layer's copies are spectators, and whatever the equation names is added to them. Every structure has that same count, which stay whole on the slab but are arranged anew, and its energy is taken against the layer alone, as its own search arranged it, which needn't be the lowest way. What is added can squeeze the spectators into the rest of a small cell, which can cost more than on a wide face at this coverage. Only a metal atom that is added, bare or in a complex, may bond to spectators, and not if one of its ligands is their like. Any other bond to one counts as another species, and so as another step. Whether such a layer would form, or last at a process's temperature, isn't tested here. Each reactant and product is at its lowest found, in a cell of its own with the whole layer.", "the_layer_alone_in_rev-vdW-DF2": {"copies_by_their_bonds": {"C to 3 Ru; H to 1 Ru": 2, "C to 2 Ru": 1, "C to 3 Ru; H to 1 Ru (×2)": 1, "C to 1 Ru": 1}}, "search": "The learned potential PET-MAD began 18 scans and 40 guesses with the bonds half made, tried tops in 112 further arrangements of the spectators, and refined the lowest. DFT tried 3 of its lowest paths, and a lower one may exist. Moves between sites, of the spectators too, are taken to be faster than the step.", "known_errors": ["Against 15 barriers of small molecules on Ru, Rh, Ir and NiAl, derived from measurements (three are those of functionals that match molecular beams, one of them RPBE), the mean absolute error was 0.41 eV (46% of the mean size) in rev-vdW-DF2, 0.50 (55%) in r²SCAN+rVV10, 0.35 (39%) in optB88-vdW and 0.16 (18%) in RPBE. On average rev-vdW-DF2 put the 7 from the gas 0.56 eV (77%) too low, the 5 splittings on the surface 0.29 eV (31%) too low and the 3 recombinations 0.28 eV (22%) too high. In rev-vdW-DF2, 29 differences between them of over 0.2 eV (0.87 on average) were 58% off, and 86% had the right sign. So rev-vdW-DF2 missed our pass mark (0.2 eV and 25%, with differences under 50% off and 85% right in sign). RPBE met it. Trends between faces are barely tested. No measured case had a halogen, a precursor or a large ligand, or was on Mo or a silicide.", "That check is of clean faces. Among spectators only two values were checked, water's binding among O on Ru and CO's barrier to burning among O on Rh (with 0.44 of a layer, against the measured 0.5), and the mean absolute error was 0.18 eV (20% of the mean size) in rev-vdW-DF2, 0.33 (37%) in r²SCAN+rVV10, 0.18 (21%) in optB88-vdW and 0.27 (30%) in RPBE. These are too few for a pass.", "A lower arrangement may exist. A fragment that is no step's reactant has seldom had such a start.", "Of 161 random states and tops on covered faces, a search twice as long from another seed found one lower by over 0.1 eV for 29 (18%), by 1.12 eV at most, and only a higher one for 25. It found one for 1 of the 2 that had none.", "In 14 random cases with no spin in the narrower cells, VASP's r²SCAN+rVV10 gave the saddles' heights over their two ends within 0.008 eV of this program's on average (1.0% of their mean size), and 0.04 eV at worst."], "outcome": "The top is a saddle that was converged on DFT's forces, with a negative curvature along its mode. DFT relaxations from its two sides gave the structures before and after it. Those could stop at 0.05 eV/Å, so either may be a shelf and no true minimum.", "top_above_the_reactants_eV": {"covered": {"rev-vdW-DF2": 0.89, "r²SCAN+rVV10": 0.86, "optB88-vdW": 0.97, "RPBE": 1.21, "range": "0.35 eV, 36% of their mean size (0.11 eV without RPBE)"}, "clean": {"rev-vdW-DF2": 0.6, "r²SCAN+rVV10": 0.57, "optB88-vdW": 0.71, "RPBE": 0.86}}, "top_above_the_free_molecule_eV": {"covered": {"rev-vdW-DF2": 0.3, "r²SCAN+rVV10": 0.07, "optB88-vdW": 0.27, "RPBE": 1.99, "range": "1.92 eV, 292% of their mean size (0.23 eV without RPBE)", "signs": "agree"}, "clean": {"rev-vdW-DF2": -0.31, "r²SCAN+rVV10": -0.54, "optB88-vdW": -0.25, "RPBE": 0.84}}, "rise_of_the_top_from_the_clean_face_eV": {"rev-vdW-DF2": 0.61, "r²SCAN+rVV10": 0.61, "optB88-vdW": 0.53, "RPBE": 1.14, "range": "0.61 eV, 84% of their mean size (0.08 eV without RPBE)", "signs": "agree"}, "rates": {"about": "By transition-state theory, at kT/h over the highest in free energy of the top and the two sides, with no tunnelling, diffusion or count of equivalent paths. Where two fragments meet, a constant is per site, and is to be multiplied by both coverages. The adsorbate's atoms vibrate harmonically on a rigid slab, with imaginary modes and those under 50 cm⁻¹ raised to that, which understates the entropy of what is loosely bound. They leave out the layer's own vibrations and the entropy of its arrangements. The products apart have no energy here, so no rise to them is counted.", "°C": [200, 300, 400], "forward": {"rev-vdW-DF2_zero_point_change_to_the_top_eV": -0.15, "rev-vdW-DF2_prefactor_over_the_top_at_300_°C_per_s": "1.0e+12", "log10_rate_constant_per_s": {"rev-vdW-DF2": [4.2, 5.6, 6.6], "r²SCAN+rVV10": [4.5, 5.8, 6.8], "optB88-vdW": [3.2, 4.8, 5.9], "RPBE": [0.8, 2.8, 4.2], "range": [3.7, 3.0, 2.6], "range_without_RPBE": [1.3, 1.0, 0.9]}}, "from_the_gas": {"about": "Of an ideal gas that is trapped at every collision, and then either leaves or takes this step, on 15 sites a nm². It assumes a free way to where the path begins, which may be a ready hole in the layer, so the real chance may be orders of magnitude lower.", "collisions_per_site_and_s_at_10_Pa": [10000.0, 9500.0, 8700.0], "log10_chance_per_collision_if_the_way_in_is_free": {"rev-vdW-DF2": [-7.3, -6.9, -6.5], "r²SCAN+rVV10": [-4.9, -4.9, -4.8], "optB88-vdW": [-7.1, -6.7, -6.3], "RPBE": [-25.3, -21.7, -19.2], "range": [20.4, 16.8, 14.4], "range_without_RPBE": [2.4, 2.0, 1.7]}}}, "in_rev-vdW-DF2": {"apart": {"CH3CH(CH3)OH*": "O to 1 Ru", "H*": "H to 3 Ru"}, "along_the_path": {"before": {"eV_against_the_top_on_the_structures_mesh": -0.85, "parting_C1–H3_Å": 1.1, "bonded": "O to 1 Ru"}, "top": {"eV_against_the_top_on_the_structures_mesh": 0.0, "parting_C1–H3_Å": 1.53, "bonded": "C to 1 Ru; H to 1 Ru; O to 1 Ru"}, "after": {"eV_against_the_top_on_the_structures_mesh": -0.48, "parting_C1–H3_Å": 2.32, "bonded": "C to 1 Ru; H to 3 Ru; O to 1 Ru"}}, "at_the_top": {"bonds_to_the_slab_Å": {"C1–Ru(s)": [2.34], "H3–Ru(s)": [1.71], "O11–Ru(s)": [2.23]}, "own_bonds_Å": {"C1–C5": 1.51, "C5–C7": 1.52, "C5–O11": 1.46}, "bader_charge_e": -0.17, "bader_charges_e": {"C1": -0.16, "C5": 0.44, "C7": 0.02, "O11": -1.04}, "work_function_eV": {"the_layer_alone": 3.69, "with_it": 3.31}, "wavenumbers_cm-1": "911i 66 119 172 196 223 237 255 397 416 477 492 559 699 791 908 934 1032 1045 1088 1157 1224 1278 1345 1351 1393 1435 1437 1678 2858 2927 2931 2996 3013 3054 3532", "to_the_nearest_spectators_Å": ["H6–H(l) 1.76", "H12–H(l) 1.96", "O11–H(l) 2.32"], "structure_Å": "C1 0.00 0.00 2.34; H2 1.01 0.40 2.46; H3 -1.00 0.35 1.24; H4 -0.67 0.64 2.94; C5 -0.09 -1.43 2.81; H6 0.80 -2.00 2.47; C7 -0.24 -1.57 4.32; H8 0.64 -1.13 4.82; H9 -1.13 -1.04 4.67; H10 -0.31 -2.62 4.63; O11 -1.24 -2.05 2.17; H12 -1.25 -3.01 2.37; Ru(s) 0.19 0.21 0.02; Ru(s) -1.19 -2.13 -0.06; H(l) 2.40 -1.34 2.19; H(l) -1.24 -4.80 3.16; H(l) -3.32 -2.07 3.20"}}, "notes": ["In RPBE the reactant lies above the free molecule at this structure, so barriers and rates from that state mean little there."], "doubts": ["The barrier to getting through the layer from the gas has no estimate here, and may be what limits this step."], "run_times": ["a search for a fragment's layers with the learned potential PET-MAD (141 atoms): 2,943 s on 16 vCPUs (AMD EPYC).", "anneals by molecular dynamics, and relaxations with a learned potential, and not DFT (99 atoms): 108 s on one shared H100.", "relaxations with a learned potential, and not DFT (99 atoms): 2 s on one shared H100.", "rev-vdW-DF2 relaxation of a slab in our DFT code, 5 runs (99 atoms): 84 to 169 s each on 16 vCPUs (AMD EPYC, Intel Xeon).", "rev-vdW-DF2 single point on a slab in our DFT code, with a search for lower electronic states, 3 runs (99 to 111 atoms): 53 to 289 s each on 16 vCPUs (AMD EPYC, Intel Xeon).", "a search for a fragment's poses with the learned potential PET-MAD (76 atoms): 499 s on 16 vCPUs (AMD EPYC).", "a search for a step's saddles with the learned potential PET-MAD, 2 runs (76 to 111 atoms): 491 to 2,048 s each on 16 vCPUs (AMD EPYC, Intel Xeon).", "a search for a fragment's poses among spectators with the learned potential PET-MAD (111 atoms): 522 s on 16 vCPUs (AMD EPYC).", "rev-vdW-DF2 search for a saddle and its ends in our DFT code, with the learned potential PET-MAD choosing the steps (111 atoms): 1,147 s on 16 vCPUs (AMD EPYC).", "r²SCAN+rVV10 single point on a slab in our DFT code, with a search for lower electronic states, 2 runs (99 to 111 atoms): 129 to 186 s each on 16 vCPUs (AMD EPYC).", "optB88-vdW single point on a slab in our DFT code, with a search for lower electronic states, 2 runs (99 to 111 atoms): 46 to 89 s each on 16 vCPUs (AMD EPYC, Intel Xeon).", "RPBE single point on a slab in our DFT code, with a search for lower electronic states, 2 runs (99 to 111 atoms): 39 to 91 s each on 16 vCPUs (AMD EPYC, Intel Xeon).", "rev-vdW-DF2 force constants of an adsorbate by finite differences in our DFT code, 2 runs (111 atoms): 804 to 1,648 s each on 16 vCPUs (Intel Xeon)."]}